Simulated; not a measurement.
{"formula": "Na2MnZr2Te6", "space_group": "C2/m", "property": "effective masses", "method": {"name": "r²SCAN+rVV10 without spin–orbit coupling or phonons, as the bare bands' conductivity masses, averaged over each edge's carriers at 300 K", "program": "The DFT code and BoltzTraP2 26.3.1", "known_error": "We have no test on magnets, whose masses depend strongly on the functional."}, "notes": ["A carrier's mass is the harmonic mean over directions.", "The distance to the next band is the least at one k-point, among the states within 0.1 eV of the edge.", "The masses are averaged over magnetic domains.", "The moments are held in their order, which a real crystal may have lost at 300 K. Another order, even of nearly the same energy, can halve or double a heavy mass.", "The remaining notes are on the crystal's structure and ground state.", "The ground state's band edges weren't searched for again with spin–orbit coupling, so its gap with that may be too wide. The ground state's two gaps alone don't show whether spin–orbit coupling has inverted the bands.", "Without a U, the gap in r²SCAN+rVV10 of a compound with moments on an open d shell can be several times too narrow.", "With spin–orbit coupling a gap in r²SCAN+rVV10 is usually too narrow, unless the bands are inverted, so it needn't be nearer the real one than the gap without.", "r²SCAN+rVV10 can choose the wrong magnetic order, or give one to a crystal that really has none."], "caution": "Some of these results are doubtful; see the notes after them.", "structure": {"cell": {"a": 7.146, "b": 12.432, "c": 7.848, "beta": 107.97}, "sites": [["Na", "4g", 0, 0.1663, 0], ["Mn", "2c", 0, 0, 0.5], ["Zr", "4h", 0, 0.3318, 0.5], ["Te", "4i", 0.2608, 0, 0.2775], ["Te", "8j", 0.2439, 0.1652, 0.7246]], "relaxed_in": "r²SCAN+rVV10", "starting_structure": "a calculated one from the Alexandria database"}, "values": {"electron_mass_mₑ": 0.83, "electron_masses_by_direction_mₑ": {"at 5° from the normal to the bc plane": 0.62, "along b": 0.64, "at 5° from c": 2.4}, "electron_density_of_states_mass_mₑ": 2.5, "effective_density_of_conduction_states_at_300_K_per_cm3": 1e+20, "distance_to_the_next_conduction_band_of_its_spin_eV": 0.01, "hole_mass_mₑ": 0.58, "hole_masses_by_direction_mₑ": {"along b": 0.36, "along a": 0.46, "normal to the ab plane": 7.0}, "hole_density_of_states_mass_mₑ": 1.3, "effective_density_of_valence_states_at_300_K_per_cm3": 3.7e+19, "distance_to_the_next_valence_band_of_its_spin_eV": 0.0}, "ground_state": {"method": "r²SCAN+rVV10", "program": "dft", "energy_above_hull_meV_per_atom": 26, "magnetic_order": "antiferromagnetic"}, "notes_on_the_results": {"notes": ["Spin–orbit coupling, which is left out, takes much of r²SCAN+rVV10's gap, so the real masses may be far from these, and even several times lighter.", "The real crystal may be a metal, without these band edges.", "The magnetic cell is twice as large as the crystal's primitive cell. That folds the bands, so the next band can be the same one, brought from another wavevector.", "The interpolation failed our checks on a uniform k-mesh of 90 points, so these masses are from one of 224, with any finer points near the band edges."]}, "run_times": {"this_property": ["r²SCAN+rVV10 single point with band energies, 17 runs (22 atoms, 72 k-points, spin-polarised): from 34 s (bands at 46 k-points) to 4.6 min (bands at 389 k-points) on 16 vCPUs, summing to 45 min.", "BoltzTraP2, band interpolation and Boltzmann transport (22 atoms, 18 bands, 726 irreducible k-points): 29 s on 4 vCPUs (Intel Xeon).", "BoltzTraP2, band interpolation and Boltzmann transport (22 atoms, 18 bands, 2,158 irreducible k-points): 2.3 min on 32 vCPUs (Intel Xeon).", "Together these used 13 vCPU-hours."]}}